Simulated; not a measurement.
{"material": "amorphous SiO₂/largely crystalline HfO₂ with an oxide layer of Ho, at 3.6×10¹⁴ cations/cm²", "family": "thinner and thicker dipole layers between amorphous silica and largely crystalline hafnia", "design": {"dopant": "Ho", "codopant": null, "share": 50, "cations": 4}, "added_cations_1e14_per_cm2": {"Ho": 3.63}, "method": "Learned potentials made this structure. NEP89 quenched the two films, and PET-MAD relaxed them, and then, with every mass set to 25 u, melted the middle of the stack at 5000 K, held it at 3200 K for 4.5 ps, cooled it to 1400 K in 9 ps and then to 100 K, and relaxed it. r²SCAN in our DFT code at 500 eV (PAW, Γ point, dipole correction) then relaxed it for up to 12 steps, towards 0.12 eV/Å. Atoms tagged 0 stayed where the potentials put them, and those tagged 2 moved as one body. The undoped stacks' and crystalline oxides' values were calculated beforehand in our DFT code, with the same PAW files. A threshold shift is the vacuum step of a blank, which is the same stack with a layer of HfO₂, less this stack's. The learned potential is poor for open 4f shells, so it melted Y in place of Ho, and only the DFT relaxation tells the two apart. There Ho is trivalent, with its 4f electrons held in the core, so their levels are left out of the gap. The blank's layer has as many cations as this one. What HSE06 adds to the blank is taken from a blank with eight. No cell was tested for whether bonds still join the silica to the hafnia.", "check_against_measurements": "At this dose the method failed its check. With La, Al and Y, mean shifts from the blank were 0.165 V off, where predicting no shift gives 0.166, though the three came out in the measured order. From the stack with no layer, which wasn't the check's zero, they were 0.05 V off. The measured values were interpolated or scaled from other doses, and the other elements and quantities are unchecked at this one. No measured shift was compared for Ho.", "limits": "There is no silicon channel, gate metal or fixed charge, and the layer was put at the interface by hand. The potentials have no explicit long-range electrostatics. PET-MAD's energies favour large dipoles more than r²SCAN's do, so it probably exaggerates differences between layers. The slab's free faces can set its gap. The melt's height is fixed by an assumed volume for each oxide, which the added thickness mostly repeats.", "note": "This is one small glass. Its step scatters from glass to glass by 0.6 to 1.2 V, depending on the layer, so only the mean of many is a prediction. A state's shares are as our DFT code divides it among the atoms, and another division would give other shares.", "caution": "Some of these results are doubtful; see the notes after them.", "zero_of_the_shifts": "The blank only adds HfO₂ to HfO₂, which should shift nothing, yet its vacuum step lies 0.21 ± 0.05 V from that of the stack with no layer, for an unknown cause. So the zero of these shifts is unsure by about that much, and those from the blank were mostly more negative than the measured ones. This layer's mean shift is negative from the blank and positive from the stack with no layer, so the calculation doesn't show which way it moves a threshold.", "threshold_shift_of_all_cells_V": {"mean": -0.063, "standard_error": 0.062, "cells": 128, "mean_from_the_stack_with_no_layer": 0.15}, "r2SCAN": {"vacuum_step_hafnia_less_silica_eV": -1.405, "slab_gap_eV": 3.798, "highest_filled_state_shares": {"O": 0.94, "Si": 0.01, "Hf": 0.03, "Ho": 0.01}, "lowest_empty_state_shares": {"O": 0.54, "Si": 0.45, "Hf": 0.0, "Ho": 0.0}, "threshold_shift_V": 1.08, "largest_force_left_eV_per_angstrom": 0.061, "dopants": {"Ho": {"effective_coordination_number": 4.15, "oxygen_bond_angstrom": 2.167, "share_of_its_oxygens_on_Si": 0.71, "share_of_its_oxygens_on_Hf": 0.43}}, "Si_O_Si_bridges": 41, "oxygens_on_one_Si": 13, "O_O_bonds": 0}, "structure_from_the_learned_potentials": {"cell_angstrom": [10.5, 10.5, 28.0], "elements": "O Si O O O O Si O O O Si O O O Si O O Si O Si O Si O O O Si O Si Si O Si Si O O O O Si O O O O O Si O O O O O Si Si Si Si O O O O O O O O Si O O Si Si Si O O Si O Si O Hf O O O Hf Hf Hf O O O Hf Hf O O O Hf Hf O O Hf O O O O Hf O O Hf Hf Hf O O O O O O Hf O Hf O O O O O Hf O Hf Hf O Hf O Hf O O O O O O Hf O Hf O O O O O Hf Hf O O O O O Ho O Ho O O O Ho Ho O", "tags": "1010111101100101101110101000101111011100001000010010101001000001011011002222222111221221121211111221122211222111212121212121212122112212121112111111111111", "positions_angstrom": [[6.009, 9.515, 12.702], [9.276, 6.598, 8.8], [1.339, 10.23, 10.23], [2.996, 5.014, 5.083], [7.156, 1.088, 11.313], [5.046, 7.102, 11.868], [9.587, 4.344, 15.5], [10.124, 8.48, 11.11], [1.563, 6.036, 6.814], [9.042, 6.175, 10.338], [10.435, 10.051, 11.02], [9.256, 2.443, 7.368], [2.486, 1.594, 8.807], [6.75, 7.166, 13.902], [8.118, 1.306, 7.256], [9.305, 0.159, 9.982], [3.277, 5.08, 11.277], [5.619, 5.34, 8.354], [3.584, 0.718, 11.156], [2.772, 0.324, 9.829], [7.724, 0.766, 13.867], [3.418, 9.474, 7.337], [10.189, 2.839, 15.355], [8.483, 7.932, 8.282], [2.891, 0.396, 13.76], [4.455, 5.193, 5.786], [5.246, 6.572, 5.424], [1.819, 4.564, 6.15], [2.847, 9.762, 14.962], [4.248, 5.209, 7.444], [3.675, 1.299, 12.679], [0.104, 3.302, 10.15], [1.98, 5.02, 13.564], [9.156, 2.686, 10.299], [0.328, 7.123, 8.746], [5.603, 4.579, 12.415], [6.306, 7.931, 12.52], [0.983, 3.73, 11.352], [0.644, 3.569, 8.655], [4.739, 2.2, 7.5], [10.146, 8.079, 6.372], [4.772, 8.794, 6.761], [9.094, 7.318, 11.556], [6.522, 4.073, 7.835], [7.016, 1.912, 6.222], [3.622, 9.763, 8.94], [6.17, 6.789, 7.882], [9.52, 6.762, 12.966], [5.922, 2.996, 6.744], [5.887, 7.631, 6.508], [8.16, 1.272, 10.096], [8.675, 8.676, 6.856], [7.578, 7.905, 11.513], [8.685, 10.321, 6.905], [10.408, 0.353, 12.398], [0.257, 4.085, 6.047], [2.465, 3.141, 6.672], [8.273, 4.82, 14.76], [2.119, 8.528, 7.19], [7.323, 1.287, 8.671], [10.026, 3.853, 7.501], [3.101, 0.407, 6.604], [5.366, 3.873, 5.484], [4.844, 5.536, 11.397], [0.922, 7.451, 7.253], [6.577, 0.555, 12.781], [5.244, 1.452, 13.073], [9.201, 5.213, 7.901], [2.356, 4.194, 12.284], [5.454, 5.332, 9.915], [3.167, 1.871, 7.352], [7.318, 8.254, 6.018], [9.679, 2.411, 21.387], [8.324, 9.415, 22.848], [3.074, 5.911, 22.858], [8.324, 5.911, 22.849], [9.692, 5.91, 21.381], [7.023, 4.158, 22.487], [9.692, 9.412, 21.379], [1.612, 9.494, 18.7], [1.299, 4.228, 17.354], [9.305, 7.501, 17.241], [1.777, 7.661, 22.488], [7.029, 7.662, 22.479], [4.034, 7.631, 17.365], [8.266, 0.675, 20.898], [5.874, 2.413, 22.916], [0.075, 2.516, 17.523], [7.909, 7.716, 18.733], [3.016, 4.154, 20.907], [1.633, 5.958, 19.15], [1.769, 0.663, 22.495], [4.582, 5.798, 15.517], [4.146, 2.432, 19.347], [6.56, 7.685, 17.079], [4.352, 9.592, 15.578], [5.311, 9.431, 17.316], [0.622, 2.411, 22.917], [5.545, 4.159, 21.103], [5.424, 2.407, 17.719], [2.762, 4.139, 18.815], [4.44, 5.912, 21.385], [0.296, 4.159, 21.104], [5.884, 5.916, 22.907], [4.083, 4.019, 17.372], [6.648, 0.722, 17.182], [3.028, 7.663, 20.903], [5.544, 0.665, 21.103], [4.428, 2.413, 21.394], [1.645, 2.17, 18.692], [2.866, 0.577, 18.848], [4.17, 9.404, 19.208], [5.885, 9.41, 22.909], [4.131, 0.835, 17.384], [5.555, 7.663, 21.091], [9.358, 5.842, 19.27], [7.022, 0.664, 22.486], [6.86, 9.44, 18.94], [4.439, 9.413, 21.387], [0.132, 9.27, 17.13], [3.065, 2.414, 22.876], [2.71, 7.704, 18.804], [8.266, 4.152, 20.899], [7.883, 4.217, 18.788], [0.632, 5.915, 22.912], [1.652, 10.288, 16.034], [3.073, 9.414, 22.859], [9.417, 2.515, 19.158], [0.296, 0.666, 21.104], [3.015, 0.675, 20.908], [5.265, 5.929, 17.466], [2.381, 8.339, 14.375], [1.771, 4.158, 22.494], [8.316, 2.413, 22.867], [9.726, 9.202, 15.292], [0.306, 7.662, 21.094], [4.129, 5.849, 19.221], [8.279, 7.664, 20.894], [8.046, 0.588, 18.697], [0.185, 5.935, 17.73], [9.396, 9.391, 19.069], [0.632, 9.409, 22.91], [6.545, 4.127, 17.117], [1.378, 7.485, 17.098], [0.038, 5.683, 15.55], [8.801, 7.272, 14.87], [9.671, 0.706, 17.206], [9.766, 0.68, 14.387], [6.83, 5.936, 18.944], [9.258, 4.246, 17.188], [6.902, 2.419, 19.09], [6.164, 5.024, 14.342], [2.438, 6.416, 15.114], [2.998, 2.764, 12.653]]}, "structure_after_r2SCAN": {"cell_angstrom": [10.5, 10.5, 28.0], "elements": "O Si O O O O Si O O O Si O O O Si O O Si O Si O Si O O O Si O Si Si O Si Si O O O O Si O O O O O Si O O O O O Si Si Si Si O O O O O O O O Si O O Si Si Si O O Si O Si O Hf O O O Hf Hf Hf O O O Hf Hf O O O Hf Hf O O Hf O O O O Hf O O Hf Hf Hf O O O O O O Hf O Hf O O O O O Hf O Hf Hf O Hf O Hf O O O O O O Hf O Hf O O O O O Hf Hf O O O O O Ho O Ho O O O Ho Ho O", "tags": "1010111101100101101110101000101111011100001000010010101001000001011011002222222111221221121211111221122211222111212121212121212122112212121112111111111111", "positions_angstrom": [[5.889, 9.486, 12.615], [9.276, 6.598, 8.8], [1.259, 10.236, 10.167], [2.996, 5.014, 5.083], [7.05, 1.095, 11.292], [4.961, 7.094, 11.781], [9.34, 4.219, 15.398], [10.107, 8.432, 11.125], [1.563, 6.036, 6.814], [8.998, 6.166, 10.32], [10.385, 10.007, 11.007], [9.256, 2.443, 7.368], [2.486, 1.594, 8.807], [6.605, 7.126, 13.843], [8.118, 1.306, 7.256], [9.198, 0.068, 10.012], [3.163, 5.089, 11.213], [5.619, 5.34, 8.354], [3.486, 0.695, 11.168], [2.722, 0.305, 9.815], [7.62, 0.673, 13.817], [3.418, 9.474, 7.337], [9.943, 2.716, 15.259], [8.483, 7.932, 8.282], [2.721, 0.418, 13.746], [4.455, 5.193, 5.786], [5.246, 6.572, 5.424], [1.819, 4.564, 6.15], [2.587, 9.721, 14.877], [4.248, 5.209, 7.444], [3.562, 1.291, 12.681], [0.066, 3.273, 10.133], [1.873, 5.031, 13.517], [9.141, 2.614, 10.284], [0.328, 7.123, 8.746], [5.435, 4.559, 12.398], [6.215, 7.909, 12.45], [0.915, 3.707, 11.35], [0.644, 3.569, 8.655], [4.739, 2.2, 7.5], [10.146, 8.079, 6.372], [4.772, 8.794, 6.761], [9.044, 7.291, 11.54], [6.522, 4.073, 7.835], [7.016, 1.912, 6.222], [3.622, 9.763, 8.94], [6.17, 6.789, 7.882], [9.435, 6.681, 12.937], [5.922, 2.996, 6.744], [5.887, 7.631, 6.508], [8.108, 1.233, 10.112], [8.675, 8.676, 6.856], [7.532, 7.895, 11.504], [8.685, 10.321, 6.905], [10.352, 0.316, 12.38], [0.257, 4.085, 6.047], [2.465, 3.141, 6.672], [8.041, 4.716, 14.65], [2.119, 8.528, 7.19], [7.323, 1.287, 8.671], [10.026, 3.853, 7.501], [3.101, 0.407, 6.604], [5.366, 3.873, 5.484], [4.731, 5.523, 11.35], [0.922, 7.451, 7.253], [6.461, 0.517, 12.738], [5.133, 1.402, 13.093], [9.201, 5.213, 7.901], [2.278, 4.197, 12.253], [5.41, 5.3, 9.905], [3.167, 1.871, 7.352], [7.318, 8.254, 6.018], [9.344, 2.279, 21.281], [7.989, 9.283, 22.742], [2.738, 5.779, 22.751], [7.989, 5.778, 22.743], [9.357, 5.778, 21.274], [6.688, 4.026, 22.38], [9.357, 9.28, 21.273], [1.31, 9.376, 18.597], [0.985, 4.09, 17.293], [9.014, 7.384, 17.146], [1.442, 7.528, 22.381], [6.694, 7.529, 22.373], [3.711, 7.502, 17.254], [7.93, 0.543, 20.791], [5.539, 2.281, 22.809], [-0.228, 2.382, 17.431], [7.603, 7.583, 18.632], [2.681, 4.021, 20.8], [1.322, 5.843, 19.052], [1.434, 0.531, 22.388], [4.326, 5.742, 15.434], [3.838, 2.304, 19.226], [6.254, 7.546, 17.008], [4.082, 9.474, 15.492], [5.016, 9.301, 17.227], [0.287, 2.279, 22.811], [5.21, 4.027, 20.996], [5.122, 2.286, 17.585], [2.456, 4.003, 18.71], [4.105, 5.779, 21.279], [-0.039, 4.027, 20.998], [5.549, 5.784, 22.801], [3.776, 3.908, 17.266], [6.358, 0.59, 17.075], [2.693, 7.531, 20.797], [5.208, 0.533, 20.997], [4.092, 2.28, 21.288], [1.333, 2.03, 18.597], [2.567, 0.457, 18.739], [3.857, 9.272, 19.104], [5.55, 9.278, 22.803], [3.842, 0.704, 17.283], [5.22, 7.531, 20.985], [9.043, 5.706, 19.158], [6.687, 0.532, 22.38], [6.558, 9.315, 18.843], [4.104, 9.281, 21.281], [-0.162, 9.15, 17.052], [2.73, 2.282, 22.769], [2.4, 7.585, 18.704], [7.931, 4.02, 20.792], [7.576, 4.093, 18.673], [0.297, 5.783, 22.805], [1.373, 10.228, 15.942], [2.738, 9.282, 22.753], [9.096, 2.388, 19.051], [-0.039, 0.533, 20.998], [2.68, 0.543, 20.802], [4.962, 5.809, 17.393], [2.105, 8.318, 14.257], [1.436, 4.026, 22.387], [7.981, 2.281, 22.76], [9.5, 9.074, 15.197], [-0.029, 7.53, 20.988], [3.809, 5.728, 19.123], [7.944, 7.531, 20.787], [7.737, 0.467, 18.584], [-0.107, 5.81, 17.637], [9.085, 9.267, 18.968], [0.297, 9.276, 22.804], [6.254, 4.028, 16.995], [1.08, 7.374, 16.996], [-0.207, 5.556, 15.469], [8.636, 7.144, 14.794], [9.367, 0.579, 17.093], [9.643, 0.557, 14.346], [6.516, 5.804, 18.864], [8.964, 4.114, 17.069], [6.579, 2.3, 18.965], [5.95, 5.026, 14.307], [2.235, 6.423, 15.064], [2.946, 2.783, 12.643]]}, "notes_on_the_results": {"known_limit": "Where our DFT code holds a lanthanide's 4f shell in the core, it uses pslibrary's PAW files with an added f projector. That projector was set by agreement with VASP, so a repeat in VASP isn't wholly independent. "}, "run_times": ["melt and quench of 2 cells with the learned potential PET-MAD, 64 runs (154 atoms): 1,901 to 5,498 s each on 4 vCPUs (AMD EPYC, Intel Xeon).", "r²SCAN relaxation in our DFT code, 128 runs (154 atoms): 103 to 530 s each on 16 vCPUs (AMD EPYC, Intel Xeon).", "HSE06 single point in our DFT code, 4 runs (154 atoms): 610 to 1,066 s each on 16 vCPUs (AMD EPYC, Intel Xeon)."]}